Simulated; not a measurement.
{"formula": "CePt3Al2", "space_group": "P6/mmm", "property": "a calculation that gave no result", "of": {"calculation": "magnetocrystalline anisotropy", "settings": {"functional": "r2SCAN", "self-consistent": false}}, "method": {"name": "magnetocrystalline anisotropy, for the crystal as relaxed in r²SCAN", "program": "dft"}, "notes": ["The remaining notes are on the crystal's structure and ground state.", "A real form can lie above another if it is made at high pressure or temperature. DFT can also misrank two forms, as r²SCAN puts rutile above anatase, and hcp Co above bcc.", "r²SCAN leaves the 4f electron of trivalent Ce at the Fermi level, which can make an insulator a metal. A partly filled 4f shell has several states in r²SCAN, and a calculation can end in one that is up to 0.1 eV per atom above the lowest.", "r²SCAN can give a metal moments that are too large, or that the real one lacks, and can choose the wrong order."], "caution": "The crystal's structure or ground state is in some doubt; see the notes after the results.", "structure": {"cell": {"a": 5.606, "c": 3.959}, "sites": [["Ce", "1a", 0, 0, 0], ["Pt", "3g", 0.5, 0, 0.5], ["Al", "2c", "1/3", "2/3", 0]], "relaxed_in": "r²SCAN", "starting_structure": "a measured one from the Crystallography Open Database"}, "ground_state": {"method": "r²SCAN", "program": "dft", "energy_above_hull_meV_per_atom": 17, "magnetic_order": "antiferromagnetic", "kind_of_order_is_decided_in_this_method": false}, "notes_on_the_results": {"notes": ["The anisotropy is not settled, since the spins' response to spin–orbit coupling could not be solved.", "The remaining notes are on the crystal's structure and ground state.", "The crystal lies 17 meV per atom above another structure of this formula, one from our own calculations in space group P-3m1.", "The magnetic order is undecided, since the states that were compared may fill their orbitals differently.", "Spin–orbit coupling takes the ground state's density of states at the Fermi level from 0.35 to 0.55 per eV per atom. So large a change may come from a sharp peak, and is then unreliable."]}, "run_times": {"this_calculation": ["r²SCAN single point with force-theorem magnetic anisotropy, stopped by an error (12 atoms, 216 k-points, spin-polarised): 87 s on 16 vCPUs (AMD EPYC)."]}}